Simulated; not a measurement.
{"formula": "MgCd4S5", "space_group": "I-4", "property": "point defect", "of": {"defect": "Al on Mg's site"}, "method": {"name": "r²SCAN+rVV10 supercell at one k-point, searched from several starting structures in PBEsol, corrected for its size, and set against HSE06's band edges", "program": "VASP 6.6.1, with our DFT code for the band edges and the permittivity, and pydefect 0.10.1 for the correction"}, "notes": ["Charges from +1 to −1 were calculated, in a supercell of 50 atoms whose images lie 10.9 Å apart. There, at one mean-value k-point, away from Γ, VASP relaxed ten defect structures with PBEsol, and then, with r²SCAN+rVV10, the best at each charge that the defect held. A relaxation stops, often at its first step in the second functional, once it is predicted to gain under 4 meV more in the first or 8 meV in the second, and that gain is counted. One that runs out of steps may have up to 50 meV left. The size correction (after Kumagai and Oba) uses a static permittivity of 8.2.", "The remaining notes are on the crystal's structure and ground state.", "The gap in r²SCAN+rVV10 is typically 20 to 30% too narrow, by our tests."], "caution": "Some of these results are doubtful; see the notes after them.", "structure": {"cell": {"a": 9.181, "c": 5.81}, "sites": [["Mg", "2a", 0, 0, 0], ["Cd", "8g", 0.1005, 0.2981, 0.5008], ["S", "2c", 0, 0.5, 0.25], ["S", "8g", 0.0966, 0.8053, 0.7585]], "relaxed_in": "r²SCAN+rVV10", "starting_structure": "a calculated one, made by putting other elements into a structure from the Materials Project or the Crystallography Open Database and relaxing it with the learned potential PET-OMat"}, "values": {"host_band_gap_eV": 2.58, "stable_charges": [1, 0], "transition_levels": [{"charges": "+1/0", "above_valence_band_eV": 2.54, "below_conduction_band_eV": 0.04, "kind": "shallow donor"}], "formation_energy_with_fermi_level_at_valence_band_top_eV": {"+1": -2.12, "0": 0.43}, "formation_energy_with_fermi_level_in_mid_gap_eV": -0.83, "growth_for_these_energies": {"favours_the_defect": "most", "chemical_potentials_from_elements_at_0_K_eV": {"Al": -0.89, "Mg": -1.83}, "in_equilibrium_with": ["the phases into which the crystal would decompose, in its place", "elemental Cd", "solid CdS from the Materials Project", "solid MgS from the Materials Project", "solid CdAl₂S₄ from the Materials Project"]}}, "ground_state": {"method": "r²SCAN+rVV10", "program": "our DFT code", "energy_above_hull_meV_per_atom": 14, "magnetic_order": "none"}, "notes_on_the_results": {"notes": ["Aligned by the mean electrostatic potential, HSE06's valence-band top lies 0.38 eV below r²SCAN+rVV10's, and its conduction-band bottom 0.23 eV above r²SCAN+rVV10's, whose gap is 1.97 eV with the supercell's settings. Unless it is said below, a deep level stays put while those edges move, so its depth changes by that edge's shift.", "The level (+1/0) is shallow: no deeper state of its electron was found by a search that began in PBEsol, and a hydrogen-like model with a calculated band mass of 0.2 free-electron masses binds it by roughly 0.04 eV.", "At a charge of +1, it has 4 S at 2.28 Å, where Mg had 4 S at 2.44 Å.", "These energies put the crystal 14 meV per atom above its competing phases of other formulas, which is within the functional's error, so it is taken as level with them, which narrows the chemical potentials' range or fixes them.", "At a charge of −1 the extra electrons spread widely from each of the search's usual starting structures that settled in PBEsol, whose conduction band lies too low. So three distorted starting structures were relaxed again at a k-point where that band lies 0.99 eV higher. The lowest structure that kept those electrons localised was relaxed in r²SCAN+rVV10 at the usual k-point, and kept them there too.", "With the Fermi level at the valence-band top, the formation energy is 4.66 eV at a charge of −1. By these runs that charge is never stable, and in a larger cell the defect may not keep it.", "With the Fermi level less than 2.12 eV above the valence-band top its energy is below zero, so it would form until it had pushed the Fermi level back.", "Only the nearest neighbours are listed, so longer bonds may be left out. HSE06 often makes so wide a gap too narrow, by a few tenths of an eV or, in the widest, by over 2 eV, so levels may lie further from one edge or both than is given, and one just inside the true gap may be missed. The edges' error also passes into the formation energies of charged states, and of those with a shallow or localised carrier."], "on_the_method": {"known_error": "Twenty donors' levels were 0.15 eV from measured ones on average, but the seven deeper than 0.1 eV were 0.4 off and the worst 1.4; formation energies were 0.5 eV off for Schottky and Frenkel pairs, nearly all in halides, and a like calculation of neutral oxygen vacancies was 0.8 eV off."}}, "run_times": {"this_property": ["Our DFT code, r²SCAN single point, 2 runs (10 atoms): 8 s (45 k-points) and 16 s (160 k-points) on 4 vCPUs (AMD EPYC).", "Our DFT code, r²SCAN single point with band energies, 2 runs (10 atoms, 45 k-points): 8 s (bands at 3 k-points) and 15 s (bands at 42 k-points) on 4 vCPUs (AMD EPYC).", "Our DFT code, HSE06 single point (10 atoms, 45 k-points): 36 s on 16 vCPUs (AMD EPYC).", "Our DFT code, r²SCAN single point with band energies (10 atoms, 5×5×5 k-mesh, bands at 4 k-points): 12 s on 4 vCPUs (AMD EPYC).", "Our DFT code, r²SCAN DFPT Γ-point phonons, permittivity and Born charges with their ground state (10 atoms, 81 k-points, further k-points of its own for the field's response): 50 s on 16 vCPUs (AMD EPYC).", "pydefect, finite-size charge corrections, 10 runs: 2 to 3 s each on 4 vCPUs (AMD EPYC), summing to 24 s.", "Its runs, timed or not, include those on the perfect crystal, and any on an element, but not those behind its hull of competing phases."]}}